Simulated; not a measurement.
{"formula": "Sn3(PO4)F3", "space_group": "R3", "property": "relaxed structure and formation energy", "method": {"name": "r²SCAN", "program": "dft", "known_error": "On oxides and halides in our tests, it missed measured formation enthalpies by 0.07 eV per atom and volumes by 1% on average. Its competing phases and elements may have used one too. Put on one zero, their energies agreed within 0.13 meV per atom in nine of ten, but about one magnetic run in fifty ended in another state."}, "notes": ["A learned potential took the relaxation's first steps, and DFT finished it. No distortion of lower symmetry was looked for, except any that an order of spins or orbitals brings, so the crystal may be unstable against one.", "The values with spin–orbit coupling rest on a further run, with no atom moved. All the others leave it out.", "The hull is built from a list of measured and predicted phases of these elements, in the same method. Most of those were relaxed by a learned potential and then loosely by DFT, which in a few left the potential's cell as it was.", "A label such as O1 counts that element's sites, in the structure's order.", "Our list of phases has no other structure of this formula, so none was compared.", "The gap in r²SCAN is typically 20 to 30% too narrow, by our tests."], "structure": {"cell": {"a": 11.953, "c": 4.64}, "sites": [["Sn", "9b", 0.0962, 0.5488, 0], ["P", "3a", 0, 0, 0.8362], ["O", "3a", 0, 0, 0.5008], ["O", "9b", 0.0853, 0.9447, 0.9357], ["F", "9b", 0.1315, 0.3966, 0.055]], "relaxed_in": "r²SCAN", "before_relaxation": {"source": "a measured one from the Crystallography Open Database", "space_group": "R3", "cell": {"a": 11.87, "c": 4.69}, "sites": [["Sn", "9b", 0.0945, 0.5492, 0], ["P", "3a", 0, 0, 0.8213], ["O", "3a", 0, 0, 0.4693], ["O", "9b", 0.067, 0.931, 0.9353], ["F", "9b", 0.138, 0.401, 0.0463]]}}, "values": {"formation_energy_eV_per_atom": -2.17, "energy_above_hull_meV_per_atom": 0, "cohesive_energy_eV_per_atom": 4.64, "band_gap_eV": 4.28, "gap_is_direct": false, "least_direct_gap_eV": 4.33, "density_g_per_cm3": 4.41, "volume_Å3_per_atom": 17.4, "magnetic_order": "none", "formation_energy_with_spin_orbit_eV_per_atom": -2.161, "band_gap_with_spin_orbit_eV": 4.24, "least_direct_gap_with_spin_orbit_eV": 4.28, "dimensions_of_bonding": 3, "is_polar": true, "nearest_neighbours_Å": {"P–O": 1.54, "Sn–F": 2.08}, "neighbours": {"Sn": "2 F at 2.08 and 2.25 Å and 2 O at 2.11 and 2.58 Å [SnF₂O₂, all to one side, with angles of 78 to 151°; 1 more O at 2.97 Å]", "P": "4 O (3 at 1.54 and 1 at 1.56 Å)", "O1": "1 P at 1.56 Å and 3 Sn at 2.58 Å", "O2": "1 P at 1.54 Å and 1 Sn at 2.11 Å (P–O–Sn 135°)", "F": "2 Sn at 2.08 and 2.25 Å (149° apart)"}, "lowest_mixture_of_other_formulas": [{"formula": "Sn3(PO4)2", "space_group": "P2_1/c", "share_of_atoms": 0.591, "formation_energy_eV_per_atom": -1.993, "structure_is_from": "the Materials Project"}, {"formula": "SnF2", "space_group": "Pbcn", "share_of_atoms": 0.409, "formation_energy_eV_per_atom": -2.406, "structure_is_from": "our own calculations"}], "energy_above_that_mixture_meV_per_atom": -7}, "measured": ["Measured at an unlisted temperature: a = 11.870 Å and c = 4.690 Å (Berndt, Journal of Dental Research, 1972; COD 1535209). The relaxed volume is 0.3% larger. In the measured cell, the relaxed fractional coordinates put every atom within 0.20 Å of its measured place.", "The measured optical gap is 4.31 eV, at room temperature, by diffuse reflectance, on a powder, taken here to be of the form with space group R3 (Hu et al., Inorganic Chemistry Frontiers, 2024).", "Measured: volume 17.34 Å³/atom (diffraction)."], "notes_on_the_results": {"notes": ["Through its 2 O and 2 F, Sn shares corners with 4 Sn (Sn–F/O–Sn 111 to 149°) and 2 P. Through its 4 O, P shares corners with 6 Sn.", "The formation energy is relative to grey Sn, black P (measured enthalpies usually start from red P or else from white P, which lies higher), O₂ molecules and F₂ molecules.", "The SnF₂ in the mixture lies 4 meV per atom below a measured form, which is in space group C2/c (COD 1523455).", "The relaxed crystal is itself among the listed phases, one from the Materials Project, and the Materials Project or the COD lists a sample in its space group.", "No moments survive from a start with parallel spins.", "The band gap is indirect, from a point near k = (0, 0, 0.1) to the zone-boundary point k = (0.5, 0.5, 0). The least direct gap lies at a point near k = (0.25, 0.63, 0.46). Here k is in the reciprocal axes of the conventional cell."]}, "run_times": {"relaxation_and_ground_state": ["r²SCAN single point, 3 runs (11 atoms): from 5 s (54 k-points) to 18 s (200 k-points) on 4 vCPUs (AMD EPYC), summing to 31 s.", "r²SCAN relaxation (11 atoms, 54 k-points, 7 steps): 20 s on 4 vCPUs (AMD EPYC).", "r²SCAN single point with band energies, 3 runs (11 atoms, 54 k-points): from 9 s (bands at 45 k-points) to 12 s (bands at 44 k-points) on 4 vCPUs (AMD EPYC), summing to 33 s.", "r²SCAN+SOC single point with band energies (11 atoms, 54 k-points, bands at 11 k-points): 13 s on 16 vCPUs (AMD EPYC).", "Together these used 9.1 vCPU-minutes."]}}